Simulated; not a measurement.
{"formula": "MnCoGa2", "space_group": "P4/mmm", "property": "electric field gradients and quadrupole couplings", "method": {"name": "r²SCAN", "program": "dft", "known_error": "In our tests on 74 crystals, none a known magnet or with a U, 83 quadrupole couplings lay typically 10% from the measured ones, but small ones can be far off, and in four salts with nearly degenerate d orbitals Fe's Mössbauer splittings were mostly 1.6 to 3 times too large."}, "notes": ["The gradients are for atoms at rest. Vzz is the tensor's principal value of largest size. A coupling is the size of eQVzz/h, for the isotope's tabulated quadrupole moment Q (Stone, IAEA, INDC(NDS)-0833, 2021).", "The gradients are those of the magnetic state, whose order, uneven filling of the orbitals or slight distortion can give a site a gradient or an asymmetry that the structure's symmetry forbids. Where it makes a site's atoms differ, the largest is given. An NQR line leaves out the hyperfine field of that order, which would split it.", "The remaining notes are on the crystal's structure and ground state.", "r²SCAN puts the magnetic metals Cr, Fe and Co too low in energy beside many of their compounds, so one that has been made can seem unstable, most of all where that element is among its competing phases.", "r²SCAN can give a metal moments that are too large, or that the real one lacks, and can choose the wrong order."], "caution": "Some of these results are doubtful; see the notes after them.", "values": {"sites": {"Mn": {"Vzz_1e21_V_per_m2": 4.36, "asymmetry": 0.0, "isotope": "55Mn", "quadrupole_coupling_size_MHz": 34.8, "highest_NQR_line_MHz": 10.4}, "Co": {"Vzz_1e21_V_per_m2": 0.94, "asymmetry": 0.0, "isotope": "59Co", "quadrupole_coupling_size_MHz": 9.59, "highest_NQR_line_MHz": 2.06}, "Ga": {"Vzz_1e21_V_per_m2": -1.37, "asymmetry": 0.0, "Vzz_axis": "along c", "isotope": "69Ga", "quadrupole_coupling_size_MHz": 5.67, "highest_NQR_line_MHz": 2.83}}}, "structure": {"cell": {"a": 2.808, "c": 6.494}, "sites": [["Mn", "1a", 0, 0, 0], ["Co", "1b", 0, 0, 0.5], ["Ga", "2h", 0.5, 0.5, 0.2746]], "relaxed_in": "r²SCAN", "starting_structure": "a calculated one from the Alexandria database"}, "ground_state": {"method": "r²SCAN", "program": "dft", "energy_above_hull_meV_per_atom": 49, "magnetic_order": "ferrimagnetic"}, "notes_on_the_results": {"notes": ["By Löwdin's projections, Ga's p orbital along the axis of Vzz holds 0.88 electrons, and the two across it 0.81 each on average. These counts move charge from anions to cations, so they compare only between sites with like neighbours, and to about 0.03 electron. In our tests an imbalance of under 0.2 electron followed the gradient poorly.", "At Mn and Co, a coarser mesh of k-points may change the gradient by up to a quarter, or by 0.04 × 10²¹ V/m² where it is small."]}, "run_times": {"this_property": ["r²SCAN single point with electric field gradients, 2 runs (4 atoms, spin-polarised): 29 s (7,744 k-points) and 54 s (18,816 k-points) on 16 vCPUs (AMD EPYC).", "r²SCAN single point (4 atoms, 4,046 k-points, spin-polarised): 62 s on 4 vCPUs (AMD EPYC).", "Together these used 26 vCPU-minutes."]}}